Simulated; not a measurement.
{"formula": "CaSnO3", "space_group": "Pnma", "property": "relaxed structure and ground state", "method": {"name": "BEEF-vdW", "program": "VASP 6.6.1", "in_general": "The crystal is relaxed with density functional theory in VASP, a plane-wave PAW code, using BEEF-vdW, a nonlocal van der Waals functional that was trained on molecules, solids and surfaces, with spin. DFT starts from a learned potential's guess (PET-MAD or PET-OMat) where that lies near the starting structure, and from the starting structure too where the guess goes far. A few collinear magnetic orders are tried wherever a moment survives, and the relaxation keeps the starting symmetry unless such an order lowers it. All this is at 0 K, for perfectly ordered crystals, without zero-point energy, spin–orbit coupling or a Hubbard U. VASP gives the energies, forces and stresses, and our own optimiser moves the atoms and the cell, with the stress corrected for the finite cutoff."}, "structure": {"cell": {"a": 5.762, "b": 8.019, "c": 5.595}, "sites": [["Ca", "4c", 0.052, 0.25, 0.4865], ["Sn", "4a", 0, 0, 0], ["O", "4c", 0.4572, 0.25, 0.6071], ["O", "8d", 0.2004, 0.5563, 0.6966]], "relaxed_in": "BEEF-vdW", "starting_structure": "a measured one from the Crystallography Open Database", "before_relaxation": {"space_group": "Pnma", "cell": {"a": 5.681, "b": 7.906, "c": 5.532}, "sites": [["Ca", "4c", 0.0509, 0.25, 0.4869], ["Sn", "4a", 0, 0, 0], ["O", "4c", 0.4615, 0.25, 0.5994], ["O", "8d", 0.2019, 0.5514, 0.6992]]}}, "values": {"volume_Å3_per_atom": 12.92, "density_g_per_cm3": 5.31, "formation_energy_eV_per_atom": -2.274, "band_gap_eV": 2.34, "least_direct_gap_eV": 2.44, "magnetic_order": "none"}, "measured": ["Measured at an unlisted temperature: a = 5.681 Å, b = 7.906 Å and c = 5.532 Å (Vegas et al., Acta Crystallographica B, 1986; COD 9015404). The relaxed volume is 4.0% larger. In the measured cell, the relaxed fractional coordinates put every atom within 0.05 Å of its measured place."], "notes_on_the_results": {"notes": ["Relaxed CaSnO₃: space group Pnma, 20 atoms in the primitive cell, 12.92 Å³ per atom, 5.31 g/cm³", "Neighbours: Ca has 8 O at 2.34 to 2.85 Å [1 more O at 3.37 Å]. Sn has 6 O (4 at 2.10 and 2 at 2.11 Å) [SnO₆ octahedron]. O1 has 2 Sn at 2.11 Å (144° apart) and 2 Ca at 2.34 and 2.43 Å. O2 has 2 Sn at 2.10 Å (146° apart) and 3 Ca (1 at 2.36, 1 at 2.66 and 1 at 2.85 Å). The shortest Ca–Sn distance is 3.27 Å and Ca–Ca 3.91 Å.", "Formation energy: −2.274 eV per atom, from fcc Ca (space group Fm-3m), grey Sn (space group Fd-3m) and O₂ molecules.", "Magnetism: no moments survive from a start with parallel spins.", "Band gap (BEEF-vdW): 2.34 eV, indirect, from the zone-boundary point k = (0.5, 0, 0.5) to Γ. The least direct gap is 2.44 eV, at Γ. Here k is in the reciprocal axes of the conventional cell."]}, "run_times": {"this_calculation": ["VASP, BEEF-vdW single point, 2 runs (20 atoms): 54 s (24 k-points, spin-polarised, light settings) and 2.6 min (90 k-points) on 32 vCPUs.", "The learned potential PET-OMat, finite-difference Hessian to precondition DFT's relaxation (20 atoms): 9 s on 4 vCPUs (Intel Xeon).", "VASP, BEEF-vdW relaxation (20 atoms, 24 k-points, 3 steps): 1.7 min on 32 vCPUs (Intel Xeon).", "VASP, BEEF-vdW single point with band energies (20 atoms, 36 k-points, bands at 88 k-points): 6.0 min on 32 vCPUs (AMD EPYC).", "Together these used 6.0 vCPU-hours."]}}